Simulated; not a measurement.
{"material": "amorphous Hf₅₀Y₃₁Zr₁₉ oxide", "family": "amorphous high-κ oxides", "design": {"base": "Hf", "second": "Zr", "second_percent": 19, "third": "Y", "third_percent": 31, "fourth": null, "fourth_percent": 0, "nitrogen": 0}, "nominal_atomic_percent": {"Hf": 17.57, "O": 64.85, "Y": 10.9, "Zr": 6.68}, "method": "One cell of this glass, which learned potentials quenched from the melt and DFT then relaxed. One cell's values scatter about the glass's. Springs kept the hot anions from pairing. So fast a quench leaves more disorder than a real glass has, and the composition may really crystallise or unmix. VASP then calculated the cells in r²SCAN+rVV10 at one k-point, without spin. A cell counts as relaxed if no force is over 0.15 eV/Å. A learned potential proposes how the ions follow a strain or a field, and directions in which it slides are pinned. That can leave one cell's modulus a fifth too high. The moduli are Voigt's averages, an upper bound. Neighbours are counted within 1.32 times the cation's usual distance to its three nearest anions, and their means are over the cations. The mean bond length averages each kind of bond's median. The formation energy is from the elements' crystals and molecules, whose runs had their own cutoff and k-meshes, with no correction. The electrons' responses are plain r²SCAN's. The spectrum is of independent electrons on a finer mesh, with the empty bands raised by HSE06's shift. Tauc's line is fitted where α is 30,000 to 200,000 per cm, and no gap is given where it ends well below the cells' lowest transitions. The index is at 633 nm, from ε∞ in a finite field, with that spectrum's dispersion.", "check_against_measurements": {"summary": "Against measurements on dense films and bulk glasses of oxides and oxynitrides, this method's mean error, and its root-mean-square error in a change, were: density 1% low and 5% (45 cases); Young's modulus 18% low and 21% (29 cases); index 1% high and 3% (34 cases); dielectric constant κ 3% low and 37% (76 cases); Tauc gap 13% low and 23% (31 cases, and 1 with no value). Over amorphous materials of all sorts, they were 1% high and 2% for 50 bond lengths, and 1% high and 13% for 53 coordination numbers. No formation energy or thermal conductivity was compared.", "properties": {"density": {"bar": "met", "least_change_taken_as_resolved": "12%"}, "Young's modulus": {"bar": "missed, with an error in a change of 21% (23% among films), against a bar of 11% and 64% for predicting no change", "least_change_taken_as_resolved": "26%"}, "refractive index": {"bar": "missed, with an error in a change of 4.1% among films, against a bar of 3.5% and 19% for predicting no change", "least_change_taken_as_resolved": "7%"}, "dielectric constant κ": {"bar": "missed, with an error in a change of 37% (45% among films), against a bar of 15% and 90% for predicting no change", "least_change_taken_as_resolved": "57%"}, "Tauc gap": {"bar": "missed, with an error in a change of 23%, against a bar of 9% and 39% for predicting no change", "least_change_taken_as_resolved": "26%"}, "mean bond length": {"bar": "missed, with an error in a change of 2.7% among films, against a bar of 2% and 22% for predicting no change", "least_change_taken_as_resolved": "4%"}, "mean coordination number": {"bar": "missed, with an error in a change of 13% (15% among films), against a bar of 10% and 69% for predicting no change", "least_change_taken_as_resolved": "17%"}}}, "atoms_in_the_cell": {"Hf": 17, "O": 63, "Y": 10, "Zr": 7}, "density_g_per_cm3": 7.219, "youngs_modulus_gpa": 156.297, "mean_coordination": 6.382, "mean_bond_length_angstrom": 2.169, "formation_energy_ev_per_atom": -3.763, "bulk_modulus_gpa": 134.167, "shear_modulus_gpa": 59.845, "failures": [], "structure_from_the_learned_potential": {"cubic_cell_side_angstrom": 10.872, "positions_angstrom": {"Hf": [[1.891, 6.08, 2.471], [0.232, 6.87, 8.675], [6.358, 3.256, 5.983], [8.153, 2.243, 2.835], [5.054, 0.048, 7.123], [2.913, 7.227, 10.738], [8.156, 9.95, 1.152], [6.184, 4.858, 9.299], [2.56, 1.088, 1.279], [9.3, 4.216, 8.415], [0.485, 9.379, 0.703], [4.303, 5.476, 4.667], [10.191, 2.177, 5.68], [5.214, 10.685, 2.35], [1.678, 3.983, 10.509], [9.34, 5.012, 0.538], [0.657, 0.224, 3.917]], "O": [[5.93, 5.362, 0.351], [6.76, 1.15, 6.526], [3.311, 10.037, 6.612], [8.238, 9.212, 6.463], [0.49, 5.123, 1.009], [1.955, 1.709, 3.291], [4.413, 2.115, 6.854], [7.228, 7.2, 3.94], [3.914, 9.793, 3.556], [4.763, 7.764, 0.559], [4.449, 7.309, 5.815], [5.837, 9.701, 5.596], [9.917, 2.505, 7.577], [4.292, 4.483, 8.7], [5.799, 2.668, 9.578], [7.39, 4.057, 7.633], [5.002, 5.841, 2.817], [1.863, 2.679, 8.876], [9.216, 3.815, 2.164], [9.802, 8.203, 8.104], [0.15, 5.823, 3.402], [0.142, 10.529, 7.894], [1.445, 0.026, 10.479], [8.019, 3.964, 10.18], [9.708, 0.006, 5.259], [6.052, 5.258, 5.706], [6.354, 0.199, 0.432], [2.916, 4.913, 6.101], [8.694, 1.076, 1.247], [8.481, 1.017, 9.334], [9.698, 9.897, 10.608], [6.14, 9.835, 8.403], [10.607, 5.336, 7.386], [1.037, 2.43, 0.876], [8.066, 2.727, 4.919], [2.011, 5.86, 9.354], [10.12, 1.706, 3.521], [7.28, 8.803, 10.52], [5.969, 6.541, 8.224], [9.54, 6.025, 9.65], [10.044, 7.425, 5.367], [1.158, 9.385, 4.88], [0.443, 3.693, 5.08], [7.063, 0.45, 3.353], [3.402, 2.796, 0.103], [3.725, 8.291, 9.159], [8.33, 6.475, 1.458], [1.114, 1.254, 5.649], [3.999, 0.339, 8.936], [3.007, 5.39, 0.808], [1.168, 8.262, 9.961], [10.508, 3.599, 9.956], [9.756, 9.125, 2.219], [1.801, 7.83, 1.46], [6.556, 9.024, 2.12], [1.309, 10.501, 2.119], [2.575, 6.918, 4.183], [6.698, 2.865, 1.64], [4.878, 3.407, 4.531], [2.687, 4.363, 3.318], [1.456, 7.676, 7.109], [3.919, 10.341, 0.767], [4.316, 1.584, 2.269]], "Y": [[10.738, 1.325, 9.447], [6.671, 7.451, 6.076], [0.826, 5.897, 5.551], [3.73, 6.371, 7.746], [2.146, 9.836, 8.538], [8.351, 9.692, 8.788], [4.688, 3.836, 1.726], [0.433, 3.428, 2.773], [9.277, 7.264, 3.357], [2.73, 2.767, 5.171]], "Zr": [[10.438, 9.129, 6.366], [7.549, 10.731, 5.268], [3.159, 8.794, 5.011], [3.863, 2.431, 8.89], [6.31, 6.957, 1.775], [5.283, 9.448, 10.257], [7.309, 1.939, 10.646]]}}, "structure_relaxed_by_dft": {"cubic_cell_side_angstrom": 10.861, "positions_angstrom": {"Hf": [[1.889, 6.072, 2.47], [0.23, 6.859, 8.662], [6.338, 3.237, 5.991], [8.15, 2.252, 2.843], [5.055, 0.044, 7.105], [2.913, 7.217, 10.728], [8.155, 9.961, 1.144], [6.169, 4.853, 9.292], [2.558, 1.087, 1.273], [9.288, 4.202, 8.411], [0.489, 9.369, 0.704], [4.308, 5.465, 4.662], [10.177, 2.156, 5.681], [5.217, 10.675, 2.345], [1.673, 3.983, 10.494], [9.327, 5.002, 0.541], [0.656, 0.219, 3.904]], "O": [[5.931, 5.362, 0.353], [6.77, 1.135, 6.516], [3.308, 10.027, 6.599], [8.234, 9.194, 6.447], [0.492, 5.116, 1.015], [1.951, 1.703, 3.273], [4.447, 2.132, 6.843], [7.217, 7.183, 3.937], [3.893, 9.808, 3.553], [4.76, 7.758, 0.549], [4.45, 7.302, 5.806], [5.831, 9.694, 5.572], [9.919, 2.5, 7.579], [4.269, 4.489, 8.7], [5.779, 2.678, 9.589], [7.377, 4.043, 7.633], [4.981, 5.849, 2.81], [1.855, 2.679, 8.873], [9.202, 3.832, 2.184], [9.791, 8.195, 8.096], [0.152, 5.807, 3.404], [0.125, 10.522, 7.887], [1.461, 0.018, 10.47], [8.009, 3.964, 10.17], [9.703, 10.858, 5.242], [6.036, 5.246, 5.724], [6.351, 0.201, 0.441], [2.911, 4.904, 6.086], [8.698, 1.1, 1.24], [8.456, 1.024, 9.332], [9.695, 9.913, 10.596], [6.132, 9.801, 8.366], [10.582, 5.326, 7.374], [1.028, 2.418, 0.864], [8.061, 2.723, 4.926], [1.995, 5.849, 9.35], [10.107, 1.698, 3.515], [7.274, 8.817, 10.505], [5.959, 6.536, 8.22], [9.542, 6.014, 9.647], [10.034, 7.403, 5.367], [1.153, 9.365, 4.871], [0.436, 3.678, 5.076], [7.067, 0.448, 3.329], [3.391, 2.793, 0.106], [3.706, 8.28, 9.138], [8.335, 6.489, 1.45], [1.121, 1.246, 5.64], [4.006, 0.339, 8.917], [3.009, 5.387, 0.805], [1.155, 8.249, 9.951], [10.486, 3.596, 9.964], [9.747, 9.133, 2.228], [1.796, 7.822, 1.46], [6.554, 9.018, 2.117], [1.317, 10.487, 2.112], [2.578, 6.904, 4.18], [6.691, 2.873, 1.651], [4.888, 3.404, 4.506], [2.685, 4.347, 3.301], [1.475, 7.652, 7.108], [3.921, 10.325, 0.762], [4.314, 1.581, 2.274]], "Y": [[10.716, 1.323, 9.471], [6.666, 7.441, 6.085], [0.825, 5.87, 5.549], [3.704, 6.37, 7.723], [2.136, 9.83, 8.521], [8.348, 9.696, 8.768], [4.679, 3.824, 1.739], [0.437, 3.424, 2.771], [9.271, 7.254, 3.358], [2.724, 2.762, 5.147]], "Zr": [[10.422, 9.113, 6.357], [7.543, 10.705, 5.244], [3.149, 8.782, 4.998], [3.857, 2.434, 8.882], [6.309, 6.952, 1.774], [5.271, 9.44, 10.23], [7.296, 1.953, 10.652]]}}, "run_times": ["melt and quench on the learned potential PET-MAD-S 1.6 (with VASP's single points, to correct its pressure), 6 runs (97 to 102 atoms): 7,864 to 12,808 s each on 4 vCPUs (AMD EPYC).", "r²SCAN+rVV10 relaxation in VASP, 6 runs (97 to 102 atoms): 257 to 822 s each on 16 vCPUs (AMD EPYC, Intel Xeon).", "r²SCAN response to a field in VASP, 4 runs (97 to 102 atoms): 1,072 to 2,426 s each on 16 vCPUs (AMD EPYC, Intel Xeon).", "r²SCAN+rVV10 force constants in VASP, 4 runs (97 to 102 atoms): 681 to 901 s each on 16 vCPUs (AMD EPYC, Intel Xeon).", "r²SCAN+rVV10 elastic constants in VASP, 6 runs (97 to 102 atoms): 745 to 1,968 s each on 16 vCPUs (AMD EPYC, Intel Xeon).", "HSE06 levels in VASP, 4 runs (97 to 102 atoms): 352 to 438 s each on 16 vCPUs (AMD EPYC, Intel Xeon).", "r²SCAN optical spectrum in VASP, 4 runs (97 to 102 atoms): 751 to 1,193 s each on 16 vCPUs (AMD EPYC, Intel Xeon)."]}